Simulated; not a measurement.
{"property": "how strain changes a point defect's energies", "host": "B2 RuAl", "formula": "RuAl", "defect": "In on a site of Ru", "symbol": "In_Ru", "method": "Plane-wave PAW DFT, in a supercell of 128 sites with 6×6×6 k-points, Methfessel–Paxton smearing of 0.2 eV and the defect's own symmetry, at 0 K and without vibrations, dispersion or spin–orbit coupling. It started on that site and was rattled and relaxed, and no other site was searched. PBEsol relaxed the atoms to 0.005 eV/Å without strain, and to 0.01 at each strain of the series. r²SCAN and RPBE each moved the atoms again, without strain. Each method has its own lattice and elastic constants, and its cutoff's middle is 390 eV in PBEsol, 450 eV in r²SCAN and 390 eV in RPBE. Each relaxed cell was searched for lower electronic states of that symmetry. A strained one starts from the unstrained structure and magnetic order, so another form may come lower under strain. Dipoles come from the stress less the perfect supercell's, averaged over the defect's own symmetry.", "known_error": "On about 4×4×4 k-points the main method (PBEsol, or RPBE in Fe, Co and Ni) missed 63 measured volumes of solutes and vacancies in elemental metals by just over 25% of their mean size on average, with every clear sign right, which narrowly fails a mark that was set beforehand. It was worst in iron and for both vacancies that were checked, whose contractions came out about twice the measured ones. No compound was checked. The series' departures from straight lines depend on the k-mesh, and are unsure.", "definitions": "Strain and stress are positive in tension. The conventional cell's a lies along x and its b in the plane of x and y, and tensors are listed as xx, yy, zz, yz, xz and xy. The elastic dipole is minus the formation energy's slope in the strain, with the atoms' chemical potentials fixed. The relaxation volume is that energy's slope in the pressure, where 1 Å³ is 6.24 meV/GPa. It's the crystal's change of volume at a fixed number of sites. An atom's listed neighbours are only its nearest, and may leave out bonds that are over about a tenth longer. Under biaxial strain the crystal is a film on the named plane with a free face, and under uniaxial stress a bar along the named direction with free sides, both by linear elasticity.", "notes": [], "host_crystal": {"space_group": "Pm-3m", "a_b_c_Å": {"PBEsol": [2.976, 2.976, 2.976], "r²SCAN": [2.983, 2.983, 2.983], "RPBE": [3.021, 3.021, 3.021]}, "volume_per_atom_Å3": {"PBEsol": 13.18, "r²SCAN": 13.27, "RPBE": 13.79}, "bulk_modulus_GPa": {"PBEsol": 219, "r²SCAN": 221, "RPBE": 194}, "elastic_constants_in_PBEsol_GPa": {"C11": 337, "C12": 160, "C44": 136}}, "structure_in_PBEsol": {"point_group_within_0.04_Å": "m-3m", "in_words": "One In has 8 Al at 2.76 Å and 6 Ru at 2.91 Å, and lies on a site of Ru, which in the perfect crystal has 8 neighbours at a mean 2.58 Å.", "nearest_atoms_Å": ["In 0.00 0.00 0.00", "Al 1.59 1.59 1.59", "Al -1.59 1.59 1.59", "Al 1.59 1.59 -1.59", "Al -1.59 1.59 -1.59", "Al -1.59 -1.59 1.59", "Al 1.59 -1.59 1.59", "Al -1.59 -1.59 -1.59", "Al 1.59 -1.59 -1.59", "Ru 0.00 0.00 2.91", "Ru 2.91 0.00 0.00", "Ru -2.91 0.00 0.00", "Ru 0.00 0.00 -2.91", "Ru 0.00 2.91 0.00", "Ru 0.00 -2.91 0.00"]}, "Bader_charges_and_volumes_in_PBEsol": "In -0.35 e and 18.2 Å³; the perfect host's Al +1.95 e and 5.3 Å³; the perfect host's Ru -1.95 e and 21.1 Å³", "elastic_dipole_eV": {"PBEsol": [10.5, 10.5, 10.5, 0.0, 0.0, 0.0], "r²SCAN": [10.9, 10.9, 10.9, 0.0, 0.0, 0.0], "RPBE": [10.4, 10.4, 10.4, 0.0, 0.0, 0.0]}, "relaxation_volume_Å3": {"PBEsol": 7.7, "r²SCAN": 7.9, "RPBE": 8.6}, "slopes_of_the_formation_energy": {"meV_per_%_of_biaxial_strain": {"(0 0 1)": {"PBEsol": -110, "r²SCAN": -117, "RPBE": -110}}, "meV_per_%_of_strain_under_uniaxial_stress": {"[1 0 0]": {"PBEsol": -37, "r²SCAN": -40, "RPBE": -38}}}, "agreement_of_the_methods": "Each of the defect's volumes and slopes has 3 methods. Of the 3 that aren't close to zero, they agree on every sign, and their range is a median 7% of the largest size.", "series_in_PBEsol": {"hydrostatic_pressure": {"volume_change_%": [-1.5, 0.0, 1.5], "pressure_GPa": [3.41, 0.0, -3.17], "defect": {"change_in_formation_energy_meV": [159, 0, -157], "mean_distance_from_In_to_its_8_nearest_Al_Å": [2.741, 2.758, 2.776]}}, "biaxial_strain_on_(0 0 1)": {"strain_%": [-2.0, -1.0, 0.0, 1.0, 2.0], "stress_GPa": [-7.35, -3.56, 0.0, 3.35, 6.53], "volume_change_per_unit_strain": 1.05, "defect": {"change_in_formation_energy_meV": [224, 111, 0, -109, -211], "mean_distance_from_In_to_its_8_nearest_Al_Å": [2.733, 2.745, 2.758, 2.771, 2.782]}}, "uniaxial_stress_along_[1 0 0]": {"strain_%": [-1.0, 0.0, 1.0], "stress_GPa": [-2.4, 0.0, 2.28], "volume_change_per_unit_strain": 0.36, "defect": {"change_in_formation_energy_meV": [38, 0, -37], "mean_distance_from_In_to_its_8_nearest_Al_Å": [2.754, 2.758, 2.762]}}}, "run_times": ["PBEsol relaxation, in the DFT code (128 atoms): 26 s on 32 vCPUs (AMD EPYC).", "PBEsol relaxation and search for lower states of the perfect supercell, in the DFT code (128 atoms): 69 s on 32 vCPUs (AMD EPYC).", "PBEsol relaxation and search for lower states, in the DFT code (128 atoms): 256 s on 32 vCPUs (Intel Xeon).", "PBEsol relaxations and searches for lower states under strain of the perfect supercell, in the DFT code, 3 runs (128 atoms): 167 to 805 s each on 32 vCPUs (AMD EPYC).", "PBEsol relaxations and searches for lower states under strain, in the DFT code, 3 runs (128 atoms): 540 to 1,354 s each on 32 vCPUs (AMD EPYC, Intel Xeon).", "r²SCAN relaxation and search for lower states of the perfect supercell, in the DFT code (128 atoms): 114 s on 32 vCPUs (AMD EPYC).", "r²SCAN relaxation and search for lower states, in the DFT code (128 atoms): 557 s on 32 vCPUs (Intel Xeon).", "RPBE relaxation and search for lower states of the perfect supercell, in the DFT code (128 atoms): 80 s on 32 vCPUs (AMD EPYC).", "RPBE relaxation and search for lower states, in the DFT code (128 atoms): 210 s on 32 vCPUs (AMD EPYC)."]}